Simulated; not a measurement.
{"formula": "Ti3AlC2", "space_group": "P6_3/mmc", "property": "the elastic constants, and the bulk, shear and Young's moduli", "method": {"name": "small strains, starting from the crystal as relaxed in vdW-DF-cx", "program": "VASP 6.6.1", "run_in": "vdW-DF-cx", "as_run": ["VASP strained the relaxed crystal, in vdW-DF-cx."], "in_general": "The cell is strained slightly along each independent direction, its atoms are relaxed, and the elastic constants are read from the stresses, in the ground state's own method and magnetic order. The moduli are Hill's means for a dense polycrystal at 0 K. They say how a perfect crystal gives at first, and nothing of when it yields or breaks. Our DFT code, VASP or ABINIT gives the forces and stresses, and our own scripts fit the constants to them. Outside our DFT code they also relax the atoms, and they correct VASP's stress for its cutoff."}, "notes": ["VASP strained the relaxed crystal, in vdW-DF-cx."], "values": {"bulk_modulus_in_GPa": 166, "shear_modulus_in_GPa": 133, "Young's_modulus_in_GPa": 315}, "structure": {"cell": {"a": 3.058, "c": 18.534}, "sites": [["Ti", "2a", 0, 0, 0], ["Ti", "4f", "1/3", "2/3", 0.127], ["Al", "2b", 0, 0, 0.25], ["C", "4f", "1/3", "2/3", 0.5692]], "relaxed_in": "vdW-DF-cx", "starting_structure": "a calculated one from the Materials Project"}, "notes_on_the_results": {"notes": ["Elastic constants in GPa (atoms relaxed under strains of about 2%, x along a and y in the plane of a and b): C₁₁ = 369, C₁₂ = 79.7, C₁₃ = 74.5, C₃₃ = 306, C₄₄ = 125.", "A polycrystal, by Hill's mean: bulk modulus 166 GPa, shear modulus 133 GPa, Young's modulus 315 GPa, Poisson's ratio 0.18."]}, "run_times": {"this_calculation": ["The learned potential PET-OMat, finite-difference Hessian to precondition DFT's relaxation, 4 runs (12 atoms): 5 s each on 4 vCPUs (AMD EPYC), summing to 20 s.", "VASP, vdW-DF-cx relaxation in a fixed cell for the elastic constants, 4 runs (12 atoms, 1,444 k-points, 3 steps): 9.3 to 35 min each on 16 vCPUs, summing to 77 min.", "Together these used 21 vCPU-hours."]}}